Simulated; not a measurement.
{"formula": "LaZnBiO", "space_group": "P4/nmm", "property": "infrared spectrum", "method": {"name": "r²SCAN, from the harmonic vibrations at Γ and the Born charges", "program": "dft", "known_error": "In our tests of r²SCAN on 200 measured infrared and Raman lines of 41 crystals, half of the frequencies were within 1.6% and nine in ten within 7%, soft ones worst, but no intensity was compared with a measurement."}, "notes": ["By symmetry, the optical modes are 2A1g + 2B1g + 4Eg, seen in Raman spectra alone; and 3A2u + 3Eu, seen in infrared spectra alone.", "Only a few kinds of bond are examined in naming a mode's motion, so it may also stretch others.", "The lines are at their harmonic, transverse frequencies. Stability away from Γ wasn't calculated. Intensities are areas, averaged over directions and for a mole of the formula as it's written. A relative one has the largest as 100, and is null where symmetry forbids the line. Brackets give the direction of the field that is absorbed. Only the main shares of the kinetic energy are given.", "The remaining notes are on the crystal's structure and ground state.", "Without spin–orbit coupling, the gap in r²SCAN of a compound of Pb, Bi or Po can be far wider than the real one, as it is in PbTe and Bi₂Te₃.", "With spin–orbit coupling a gap in r²SCAN is usually too narrow, so it needn't be nearer the real one than the gap without."], "caution": "Some of these results are doubtful; see the notes after them.", "values": {"infrared_active_lines": 6, "strongest_line_cm-1": null}, "structure": {"origin_choice": 2, "cell": {"a": 4.274, "c": 9.781}, "sites": [["La", "2c", 0.25, 0.25, 0.3839], ["Zn", "2a", 0.75, 0.25, 0], ["Bi", "2c", 0.25, 0.25, 0.8168], ["O", "2b", 0.75, 0.25, 0.5]], "relaxed_in": "r²SCAN", "starting_structure": "a calculated one from the Alexandria database"}, "ground_state": {"method": "r²SCAN", "program": "dft", "energy_above_hull_meV_per_atom": 7, "magnetic_order": "none"}, "notes_on_the_results": {"notes": ["In r²SCAN the least direct gap is only 0.21 eV, under our limit of 0.3 eV, below which the response to a field may not be converged. So the spectrum's numbers are only as calculated, and none but the number of lines counts as a value.", "The second strongest line, at 369 cm⁻¹, is 85% as strong as the strongest, so a small error could make them change places.", "The Born charges, as means over directions and each element's atoms, are 5.25 for La, 1.73 for Zn, −3.01 for Bi and −3.96 for O. A line's dipole needn't follow from the mean Born charges, since their principal values run from 0.94 to 2.12 for Zn and from −3.46 to −2.13 for Bi.", "The highest longitudinal wave lies at 483 cm⁻¹.", "Spin–orbit coupling closes the gap in r²SCAN, so these values, which leave it out, may be far off."]}, "run_times": {"this_property": ["r²SCAN DFPT Γ-point phonons, permittivity and Born charges with their ground state (8 atoms, 216 k-points, further k-points of its own for the field's response): 94 s on 16 vCPUs (Intel Xeon)."]}}